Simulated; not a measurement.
{"formula": "CaMo2O2(PO4)2", "space_group": "C2/c", "property": "effective masses", "method": {"name": "r²SCAN+U without spin–orbit coupling or phonons, as the bare bands' conductivity masses, averaged over each edge's carriers at 300 K", "program": "The DFT code and BoltzTraP2 26.3.1", "known_error": "We have no test on magnets, whose masses depend strongly on the functional and the U."}, "notes": ["A carrier's mass is the harmonic mean over directions.", "The distance to the next band is the least at one k-point, among the states within 0.1 eV of the edge.", "The moments are held in their order, which a real crystal may have lost at 300 K. Another order, even of nearly the same energy, can halve or double a heavy mass.", "These masses can depend strongly on the U, and with the same U two codes differed by a quarter in one of our tests. Real carriers in such a crystal may hop as small polarons, which are left out.", "Coordinates of k are in the reciprocal axes of the conventional cell.", "The remaining notes are on the crystal's structure and ground state.", "The gap in r²SCAN+U may be too narrow, but a U on Mo or W can also open a gap in a crystal that is really a metal.", "r²SCAN+U can choose the wrong magnetic order, or give one to a crystal that really has none.", "With a U, an order of the d orbitals can distort a crystal far more than it really does."], "structure": {"cell": {"a": 12.135, "b": 7.459, "c": 9.944, "beta": 126.9}, "sites": [["Ca", "4e", 0, 0.3727, 0.25], ["Mo", "4a", 0, 0, 0], ["Mo", "4c", 0.25, 0.25, 0], ["P", "8f", 0.2051, 0.3744, 0.6583], ["O", "8f", 0.0932, 0.128, 0.9176], ["O", "8f", 0.131, 0.2165, 0.537], ["O", "8f", 0.1376, 0.151, 0.23], ["O", "8f", 0.158, 0.3958, 0.7721], ["O", "8f", 0.1604, 0.4599, 0.0444]], "relaxed_in": "r²SCAN+U (U = 2.7 eV on Mo)", "starting_structure": "a calculated one from the Alexandria database"}, "values": {"electron_mass_mₑ": 1.5, "electron_masses_by_direction_mₑ": {"along a": 0.69, "along b": 1.8, "normal to the ab plane": 28}, "electron_density_of_states_mass_mₑ": 5.3, "effective_density_of_conduction_states_at_300_K_per_cm3": 3e+20, "conduction_bottom_at": "Γ", "distance_to_the_next_conduction_band_of_its_spin_eV": 0.08, "hole_mass_mₑ": 0.71, "hole_masses_by_direction_mₑ": {"along a": 0.33, "along b": 0.88, "normal to the ab plane": 19}, "hole_density_of_states_mass_mₑ": 3.9, "effective_density_of_valence_states_at_300_K_per_cm3": 1.9e+20, "valence_top_at": "zone-boundary point k = (0.5, 0.5, −0.5)", "distance_to_the_next_valence_band_of_its_spin_eV": 0.07}, "ground_state": {"method": "r²SCAN+U", "program": "dft", "energy_above_hull_meV_per_atom": 3, "magnetic_order": "antiferromagnetic", "kind_of_order_is_decided_in_this_method": false}, "notes_on_the_results": {"notes": ["The remaining notes are on the crystal's structure and ground state.", "The crystal's relaxation began in space group Fddd with 30 atoms in the primitive cell, and didn't keep that symmetry."]}, "run_times": {"this_property": ["r²SCAN+U single point with band energies, 5 runs (30 atoms, 108 k-points, spin-polarised): from 49 s (bands at 76 k-points) to 2.0 min (bands at 320 k-points) on 16 vCPUs (AMD EPYC), summing to 7.2 min.", "BoltzTraP2, band interpolation and Boltzmann transport (30 atoms, 8 bands, 601 irreducible k-points): 7 s on 4 vCPUs (AMD EPYC).", "Together these used 1.9 vCPU-hours."]}}